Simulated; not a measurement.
{"formula": "HfRh2Cu", "space_group": "Fm-3m", "property": "Bader charges", "method": {"name": "r²SCAN, with Bader's analysis of the density", "program": "our DFT code", "known_error": "In our tests on over 100 crystals, our DFT code's and VASP's mean charges of an element differed by 0.01 e in the median, and by about 0.3 e at most, in perchlorates, where our DFT code's match a calculation with all the electrons."}, "notes": ["A Bader charge is not an oxidation state: in a salt it's usually smaller, and in an alloy it also counts how the atoms share the space.", "Our own script averages the atoms' charges, and gives any maximum of the density on a bond between two like atoms of a non-metal or metalloid to those atoms.", "Electrons between the atoms, as in an electride, count as an atom's unless the density has a maximum there.", "The values leave out spin–orbit coupling."], "structure": {"cell": {"a": 6.189}, "sites": [["Hf", "4a", 0, 0, 0], ["Rh", "8c", 0.25, 0.25, 0.25], ["Cu", "4b", 0.5, 0.5, 0.5]], "relaxed_in": "r²SCAN", "starting_structure": "a calculated one from the Alexandria database"}, "values": {"mean_charges_e": {"Hf": 1.74, "Rh": -0.88, "Cu": 0.02}, "mean_basin_volumes_Å3": {"Hf": 12.1, "Rh": 17.7, "Cu": 11.8}}, "ground_state": {"method": "r²SCAN", "program": "our DFT code", "energy_above_hull_meV_per_atom": 57, "magnetic_order": "none"}, "notes_on_the_results": {"notes": ["The remaining notes are on the crystal's structure and ground state.", "The crystal lies 57 meV per atom above another structure of this formula, one from Alexandria in space group P4/mmm."]}, "run_times": {"this_property": ["Our DFT code, r²SCAN single point with Bader charges (4 atoms, 15×15×15 k-mesh): 16 s on 4 vCPUs (Intel Xeon)."]}}